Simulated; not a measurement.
{"formula": "C18H14CuN8", "space_group": "P-1", "property": "magnetic ground state among collinear orders", "method": {"name": "r²SCAN+rVV10", "program": "dft", "known_error": "On insulators without a U in our tests, it told rightly whether a magnet has a net moment or is an antiferromagnet in 124 of 135, missed measured ordered moments by 0.4 μB on average, and gave an order to 9 of 22 that really have none. Its competing phases and elements may have used one too. Put on one zero, their energies agreed within 0.13 meV per atom in nine of ten, but about one magnetic run in fifty ended in another state."}, "notes": ["The moments are spins alone, and a site's is that within a sphere whose radius is about 0.4 of its atom's shortest bond.", "A label such as N1 counts that element's sites, in the structure's order.", "Without a U, the gap in r²SCAN+rVV10 of a compound with moments on an open d shell can be several times too narrow."], "caution": "Some of these results are doubtful; see the notes after them.", "structure": {"cell": {"a": 6.805, "b": 7.316, "c": 9.614, "alpha": 106.85, "beta": 105.08, "gamma": 95.49}, "sites": [["Cu", "1a", 0, 0, 0], ["C", "2i", 0.1962, 0.6362, 0.8927], ["C", "2i", 0.2005, 0.1882, 0.3321], ["C", "2i", 0.2349, 0.3255, 0.8718], ["C", "2i", 0.2729, 0.726, 0.3841], ["C", "2i", 0.2785, 0.6219, 0.2465], ["C", "2i", 0.3543, 0.2497, 0.4703], ["C", "2i", 0.4268, 0.074, 0.2021], ["C", "2i", 0.411, 0.8693, 0.6642], ["C", "2i", 0.4437, 0.7793, 0.5249], ["N", "2i", 0.1303, 0.7779, 0.9298], ["N", "2i", 0.206, 0.1734, 0.8873], ["N", "2i", 0.2343, 0.1007, 0.1992], ["N", "2i", 0.277, 0.4873, 0.8454], ["H", "2i", 0.0433, 0.2084, 0.3247], ["H", "2i", 0.1318, 0.7786, 0.3957], ["H", "2i", 0.1455, 0.5932, 0.1476], ["H", "2i", 0.3159, 0.3185, 0.5734], ["H", "2i", 0.2607, 0.9011, 0.6703], ["H", "2i", 0.45, 0.0019, 0.0941], ["H", "2i", 0.4128, 0.5624, 0.227]], "relaxed_in": "r²SCAN+rVV10", "starting_structure": "a measured one from the Crystallography Open Database"}, "values": {"magnetic_order": "ferromagnetic", "kind_of_order_is_decided_in_this_method": false, "net_moment_μB_per_formula_unit": 1.0, "magnetisation_T": 0.027, "site_moments_μB": {"Cu": 0.7, "N1": 0.03, "N3": 0.06}, "list_of_orders": [{"order": "spins opposed in all of the Cu–Cu pairs at 6.81 Å, none at 7.32 Å and none at 9.61 Å", "energy_meV_per_magnetic_atom": -0.2}, {"order": "spins opposed in all of the Cu–Cu pairs at 6.81 Å, none at 7.32 Å and all at 9.61 Å", "energy_meV_per_magnetic_atom": -0.1}, {"order": "spins opposed in all of the Cu–Cu pairs at 6.81 Å, all at 7.32 Å and all at 9.61 Å", "energy_meV_per_magnetic_atom": -0.1}, {"order": "spins opposed in all of the Cu–Cu pairs at 6.81 Å, all at 7.32 Å and none at 9.61 Å", "energy_meV_per_magnetic_atom": -0.1}, {"order": "parallel spins", "energy_meV_per_magnetic_atom": 0}]}, "ground_state": {"method": "r²SCAN+rVV10", "program": "dft", "energy_above_hull_meV_per_atom": 297}, "notes_on_the_results": {"notes": ["By their coarse meshes of k-points, the list's energies can be several meV off.", "The lowest orders that were compared lie within 1 meV per magnetic atom of each other, so in this method the crystal would order only below about 10 K, if at all, unless other pairs of spins couple more strongly.", "Its volume ends 8% smaller and its cell's a ends 6% shorter than in the measured structure from which it began. The calculation leaves out thermal and zero-point expansion.", "The magnetic order is undecided, since the lowest states are too close to rank with confidence. One of them has opposed spins and no net moment, and the values are for another.", "No state is clearly lower than this one, of those found from 13 collinear starts. The list's distances and energies, per Cu, are from rougher runs with fewer k-points, on the structure relaxed from parallel spins. With the full k-points, and relaxed only where that promised a gain, the best other state lies 0.2 meV per Cu lower. That is so slight that parallel spins are shown by convention. In the rougher runs, an opposed order at −0.1 meV per Cu has a gap in r²SCAN+rVV10 that is 0.05 eV wider than parallel spins'. The list leaves out further states, from 0.0 up."]}}